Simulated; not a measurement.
{"formula": "Y3InN", "space_group": "P6_3/mmc", "property": "Bader charges", "method": {"name": "r²SCAN, with Bader's analysis of the density", "program": "our DFT code", "known_error": "In our tests on over 100 crystals, our DFT code's and VASP's mean charges of an element differed by 0.01 e in the median, and by about 0.3 e at most, in perchlorates, where our DFT code's match a calculation with all the electrons."}, "notes": ["A Bader charge is not an oxidation state: in a salt it's usually smaller, and in an alloy it also counts how the atoms share the space.", "Our own script averages the atoms' charges, and gives any maximum of the density on a bond between two like atoms of a non-metal or metalloid to those atoms.", "Electrons between the atoms, as in an electride, count as an atom's unless the density has a maximum there.", "The remaining notes are on the crystal's structure and ground state.", "r²SCAN can give a metal moments that are too large, or that the real one lacks, and can choose the wrong order."], "caution": "The crystal's structure or ground state is in some doubt; see the notes after the results.", "structure": {"cell": {"a": 6.754, "c": 5.822}, "sites": [["Y", "6h", 0.8383, 0.6766, 0.25], ["In", "2c", "1/3", "2/3", 0.25], ["N", "2a", 0, 0, 0]], "relaxed_in": "r²SCAN", "starting_structure": "a calculated one from the Alexandria database"}, "values": {"mean_charges_e": {"Y": 1.47, "In": -2.36, "N": -1.99}, "mean_basin_volumes_Å3": {"Y": 18.1, "In": 45.3, "N": 14.9}, "electrons_outside_the_atoms_per_formula_unit": 0.05}, "ground_state": {"method": "r²SCAN", "program": "our DFT code", "energy_above_hull_meV_per_atom": 77, "magnetic_order": "ferromagnetic", "kind_of_order_is_decided_in_this_method": false}, "notes_on_the_results": {"notes": ["The density has maxima away from the nuclei, whose 0.05 electrons per formula unit belong to no atom.", "The remaining notes are on the crystal's structure and ground state.", "The crystal lies 77 meV per atom above another structure of this formula, one built by analogy with a form of Dy₃InN, in space group Pm-3m.", "The magnetic order is undecided, since a rougher run with opposed spins, which are slight within the atomic spheres, ended near or below parallel spins and wasn't followed up."]}, "run_times": {"this_property": ["Our DFT code, r²SCAN single point with Bader charges (10 atoms, 576 k-points, spin-polarised): 23 s on 16 vCPUs (AMD EPYC)."]}}